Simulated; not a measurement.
{"material": "AlN with Sr on 12.5% of the cation sites and Si on 12.5% of the cation sites, stress-free", "series": ["AlN with 6 X on cation sites and 6 Si on cation sites, in a cell of 48 formula units, stress-free: the element X changes", "AlN with 6 Sr on cation sites and 6 X on cation sites, in a cell of 48 formula units, stress-free: the element X changes", "AlN with n Sr on cation sites and n Si on cation sites, in a cell of 48 formula units, stress-free: the number n changes"], "method": "Plane-wave PAW DFT in our DFT code, with static nuclei, in a neutral periodic cell of 48 formula units, Al36Sr6Si6N48. Structures were searched with the learned potential PET-MAD, which also proposed the steps, and relaxed on r²SCAN+rVV10's forces at the k-point (¼, ¼, ¼). Values in r²SCAN, PBEsol and LDA are each relaxed again in that functional, on its own lattice, and HSE06's are single points on the r²SCAN+rVV10 structures. Energies, gaps and charges are taken on four k-points that include Γ, after a search for lower electronic states, which also tries spin in the main method, and in the others if the gap is narrow. A gap is between the last filled and the first empty level there, a defect's included. The smooth cutoff is centred at 570 eV, or 510 eV in HSE06. The cell's size and c/a are free, and it keeps its hexagonal shape. The cations are in one fixed quasi-random arrangement. Coordinations are Hoppe's effective ones, with their weighted bond lengths. The dopants' and vacancies' sites aren't searched again in the reversed state, so it can differ in energy. Uniform reversal is a climbing elastic band on which the columns of atoms along c are held in step. The atoms are otherwise free. A barrier is its top over the starting state. That top wasn't tested for a second unstable direction, so a lower way may lie beside it. The polarisation is half the charge that a reversal moves along c, by Berry phases. Those phases, and the images' and the reversed state's energies, are at (¼, ¼, ¼). The steepest slope is the field along c at which the band's own path would run downhill throughout. Nothing is relaxed in a field, so it only estimates the intrinsic coercive field. Real films switch by nuclei and moving walls, at lower fields. The free path holds no atoms, and its barrier depends on the cell's size. It was searched with PET-MAD, on which its way between the saddles rests. The other methods have only the saddle that is highest in the main one.", "known_errors": ["The checks against measurements give mean differences, for r²SCAN+rVV10 unless another method is named. Our marks were set beforehand. A value's is in brackets, and changes between compositions or stresses have to be within 50% of their size, with 80% going the right way.", "The polarisation, against the remanent one of AlScN, AlBN, AlYN, AlGdN, GaScN and ZnMgO films: 7% off on 15 values (mark 10%); the changes are 37% off; 6 of 6 go the right way. This met our marks.", "The steepest slope of a uniform reversal's energy against its polarisation, in stress-free cells, against alloy films' coercive fields: 4.0 times as large on 9 values (mark 50%). This missed our marks. In clamped AlScN it's 6 times. Films switch by nuclei and moving walls.", "That slope's relative changes, against those of coercive fields: the changes are 39% off; 12 of 14 go the right way. This met our marks.", "Barriers have no measured values. Other dopants weren't checked, nor the effects of vacancies.", "VASP's r²SCAN+rVV10 differs by 1% on 6 barriers (of 228 meV per formula unit on average).", "In undoped crystals, on 24 barriers (of 409 meV per formula unit on average), the differences from the RPA are 3% for r²SCAN+rVV10, 4% for r²SCAN, 8% for PBEsol, 4% for LDA and 2% for HSE06.", "The free path is searched twice, the second time harder, and the lower sound one is kept. ", "Our DFT code warns that the Berry phases' mesh is coarse, but 2×2×4 k-points changed 7 polarisations by 0.2% at most.", "Another quasi-random arrangement of the dopants changed 12 uniform barriers by 4% on average, and 19 meV per formula unit at most."], "starting_state": {"r²SCAN+rVV10": {"a_A": 3.187, "c_A": 5.11, "c_over_a": 1.603, "mean_u": 0.3817, "least_and_most_buckling_of_a_column_A": [0.15, 0.79], "volume_per_cation_site_A3": 22.47, "by_element": {"Al": {"coordination": 3.8, "bond_A": 1.898, "bader_charge_e": 2.49}, "Si": {"coordination": 3.9, "bond_A": 1.784, "bader_charge_e": 3.12}, "Sr": {"coordination": 4.2, "bond_A": 2.367, "bader_charge_e": 1.4}, "N": {"coordination": 3.4, "bond_A": 1.877, "bader_charge_e": -2.43}}}, "gap_eV": {"r²SCAN+rVV10": 2.44, "HSE06": 3.21}}, "uniform_reversal": {"by the layered hexagonal structure": {"motion": "Each buckled layer flattens, and buckles the other way.", "barrier_meV_per_formula_unit": {"r²SCAN+rVV10": 349.0, "r²SCAN": 357.8, "PBEsol": 295.8, "LDA": 296.8, "HSE06": 344.5}, "polarisation_uC_per_cm2": {"r²SCAN+rVV10": 128.4, "r²SCAN": 128.0, "PBEsol": 127.4, "LDA": 129.4}, "steepest_slope_as_a_field_there_and_back_MV_per_cm": {"r²SCAN+rVV10": [41.7, 39.7], "r²SCAN": [43.1, 40.6], "PBEsol": [36.0, 34.7], "LDA": [36.6, 35.2]}, "reversed_state's_energy_meV_per_formula_unit": {"r²SCAN+rVV10": -12.0, "r²SCAN": -11.4, "PBEsol": -11.1, "LDA": -12.0}, "r²SCAN+rVV10": {"anions'_mean_travel_against_the_cations_A": 1.206, "effective_charge_of_an_anion_over_that_travel_e": -2.99, "images": {"charge_switched_uC_per_cm2": [0.0, 3.9, 12.3, 26.6, 49.1, 81.5, 121.5, 165.7, 201.8, 226.5, 242.1, 251.8, 256.8], "energy_meV_per_formula_unit": [0.0, 15.2, 63.9, 143.0, 237.0, 317.7, 349.1, 317.1, 236.7, 138.3, 53.8, 2.8, -12.0], "largest_force_left_eV_per_A": 0.08}}, "top": {"r²SCAN+rVV10": {"a_A": 3.386, "c_A": 4.328, "c_over_a": 1.278, "mean_u": 0.4949, "least_and_most_buckling_of_a_column_A": [0.0, 0.04], "volume_per_cation_site_A3": 21.49, "by_element": {"Al": {"coordination": 4.1, "bond_A": 1.937, "bader_charge_e": 2.5}, "Si": {"coordination": 4.3, "bond_A": 1.842, "bader_charge_e": 3.09}, "Sr": {"coordination": 4.7, "bond_A": 2.342, "bader_charge_e": 1.38}, "N": {"coordination": 3.7, "bond_A": 1.921, "bader_charge_e": -2.44}}}, "gap_eV": {"r²SCAN+rVV10": 2.41, "HSE06": 3.19}}}}, "lowest_free_path_found": {"search": "PET-MAD relaxed 10 paths, towards 1 reversed state. The one that was kept, by its r²SCAN+rVV10 top, began as the route by the layered hexagonal structure, taken by single columns. It has 21 high summits in PET-MAD, of which r²SCAN+rVV10 refined 1.", "barrier_meV_per_formula_unit": {"r²SCAN+rVV10": 58.9, "r²SCAN": 55.5, "PBEsol": 58.5, "LDA": 61.3, "HSE06": 56.0}, "r²SCAN+rVV10": {"barrier_eV_per_cell": 2.83, "barrier_over_the_lowest_uniform_one": 0.17, "columns_at_the_top": {"under a fifth of the way": 12, "on their way": 2, "over four fifths of the way": 10}}, "top": {"r²SCAN+rVV10": {"a_A": 3.194, "c_A": 5.177, "c_over_a": 1.621, "mean_u": 0.4908, "least_and_most_buckling_of_a_column_A": [-0.88, 0.79], "volume_per_cation_site_A3": 22.87, "by_element": {"Al": {"coordination": 3.8, "bond_A": 1.895, "bader_charge_e": 2.49}, "Si": {"coordination": 3.7, "bond_A": 1.763, "bader_charge_e": 3.12}, "Sr": {"coordination": 4.2, "bond_A": 2.392, "bader_charge_e": 1.42}, "N": {"coordination": 3.3, "bond_A": 1.87, "bader_charge_e": -2.43}}}, "gap_eV": {"r²SCAN+rVV10": 2.71, "HSE06": 3.46}}}, "changes": {"from": "AlN, stress-free", "the barrier to uniform reversal by the layered hexagonal structure, in meV per formula unit": {"r²SCAN+rVV10": 122.8, "r²SCAN": 123.0, "PBEsol": 101.3, "LDA": 102.7, "HSE06": 120.9, "methods_agree_on_the_sign": "yes"}, "the barrier on the lowest free path found, in meV per formula unit": {"r²SCAN+rVV10": -36.1, "r²SCAN": -35.9, "PBEsol": -34.0, "LDA": -34.7, "HSE06": -36.0, "methods_agree_on_the_sign": "yes"}, "the polarisation that reverses by the layered hexagonal structure, in μC/cm²": {"r²SCAN+rVV10": -6.6, "r²SCAN": -6.7, "PBEsol": -6.4, "LDA": -6.6, "methods_agree_on_the_sign": "yes"}}, "r²SCAN+rVV10_structure_at_the_top_by_the_layered_hexagonal_structure": {"cell_A": [[10.158, 0.0, 0.0], [0.0, 11.729, 0.0], [0.0, 0.0, 8.656]], "fractional_positions": {"Al": "0.0033 0.9931 0.9809; 0.1519 0.2649 0.9802; 0.9927 0.1683 0.2170; 0.1543 0.4194 0.2189; 0.0018 0.9996 0.4611; 0.1507 0.2629 0.4628; 0.9881 0.1659 0.7254; 0.1452 0.4201 0.7239; 0.9956 0.5042 0.9712; 0.9939 0.6593 0.2266; 0.1708 0.9233 0.2293; 0.9955 0.5035 0.4724; 0.1554 0.7462 0.4566; 0.9894 0.6641 0.7169; 0.1585 0.9022 0.7158; 0.3224 0.1858 0.2244; 0.4963 0.4309 0.2251; 0.4937 0.2630 0.4513; 0.3193 0.4983 0.9625; 0.5129 0.7301 0.9978; 0.5117 0.9306 0.2190; 0.5176 0.7323 0.4460; 0.5217 0.8924 0.7254; 0.8282 0.2587 0.9694; 0.6694 0.1811 0.2417; 0.6797 0.9885 0.4637; 0.8351 0.2507 0.4733; 0.6667 0.1664 0.6960; 0.8422 0.4129 0.7176; 0.6791 0.4961 0.9712; 0.8402 0.7489 0.9794; 0.8383 0.9187 0.2202; 0.6764 0.5001 0.4751; 0.8364 0.7509 0.4623; 0.6930 0.6633 0.7235; 0.8460 0.9119 0.7176", "Si": "0.1554 0.7452 0.9930; 0.4983 0.2713 0.9983; 0.3291 0.6473 0.2232; 0.3183 0.4994 0.4786; 0.8384 0.4146 0.2270; 0.6794 0.6502 0.2209", "Sr": "0.3411 0.0061 0.9613; 0.3564 0.0080 0.4835; 0.3098 0.1582 0.7215; 0.5033 0.4165 0.7215; 0.3345 0.6902 0.7225; 0.6749 0.0187 0.9682", "N": "0.0006 0.0050 0.2180; 0.1444 0.2593 0.2129; 0.9946 0.1660 0.4637; 0.1592 0.4283 0.4574; 0.0085 0.0034 0.7185; 0.1226 0.2685 0.7231; 0.9882 0.1638 0.9738; 0.1550 0.4273 0.9759; 0.9844 0.4953 0.2215; 0.1718 0.7305 0.2149; 0.9951 0.6630 0.4556; 0.1480 0.9027 0.4501; 0.9917 0.5053 0.7174; 0.1258 0.7541 0.7295; 0.0040 0.6644 0.9863; 0.1487 0.8920 0.9931; 0.3337 0.0133 0.2212; 0.5067 0.2651 0.2248; 0.3212 0.2125 0.4430; 0.4927 0.4379 0.4476; 0.3416 0.9183 0.7189; 0.5104 0.2274 0.7215; 0.3360 0.2203 0.9997; 0.4974 0.4303 0.9980; 0.3177 0.4969 0.2307; 0.5050 0.6858 0.2207; 0.3259 0.6556 0.4410; 0.5379 0.8854 0.4244; 0.2980 0.4928 0.7012; 0.5487 0.7428 0.7188; 0.3198 0.6612 0.0007; 0.5158 0.8813 0.0117; 0.6833 0.0170 0.2369; 0.8352 0.2649 0.2226; 0.6656 0.1795 0.4603; 0.8379 0.4144 0.4625; 0.6742 0.9958 0.6850; 0.8281 0.2497 0.7158; 0.6541 0.2168 0.9760; 0.8412 0.4181 0.9766; 0.6890 0.4940 0.2217; 0.8268 0.7444 0.2203; 0.6834 0.6569 0.4435; 0.8455 0.9114 0.4627; 0.7028 0.5100 0.7180; 0.8393 0.7501 0.7163; 0.6836 0.6552 0.9957; 0.8571 0.9024 0.9699"}}, "run_times": ["one route's r²SCAN+rVV10 relaxations and elastic bands in our DFT code, with starts and steps from PET-MAD (96 atoms): 916 s on 8 vCPUs (AMD EPYC 9755).", "a search for paths with PET-MAD, and its r²SCAN+rVV10 saddles in our DFT code, 2 runs (96 atoms): 2,202 to 5,267 s each on 16 vCPUs (Intel Xeon 6975P-C).", "r²SCAN+rVV10 single points in our DFT code, with a search for lower electronic states and Bader charges (96 atoms): 443 s on 8 vCPUs (AMD EPYC 9755).", "the phases, bands and saddle relaxed again in r²SCAN, in our DFT code, with steps from PET-MAD (96 atoms): 386 s on 8 vCPUs (AMD EPYC 9755).", "r²SCAN single points in our DFT code, with a search for lower electronic states (96 atoms): 114 s on 8 vCPUs (AMD EPYC 9755).", "the phases, bands and saddle relaxed again in PBEsol, in our DFT code, with steps from PET-MAD (96 atoms): 445 s on 8 vCPUs (AMD EPYC 9755).", "PBEsol single points in our DFT code, with a search for lower electronic states (96 atoms): 68 s on 8 vCPUs (AMD EPYC 9755).", "the phases, bands and saddle relaxed again in LDA, in our DFT code, with steps from PET-MAD (96 atoms): 566 s on 8 vCPUs (AMD EPYC 9755).", "LDA single points in our DFT code, with a search for lower electronic states (96 atoms): 64 s on 8 vCPUs (AMD EPYC 9755).", "HSE06 single points in our DFT code, with a search for lower electronic states (96 atoms): 28 s on one H100.", "r²SCAN+rVV10 single points in our DFT code, with a search for lower electronic states and Berry phases (96 atoms): 161 s on 8 vCPUs (AMD EPYC 9755).", "r²SCAN single points in our DFT code, with a search for lower electronic states and Berry phases (96 atoms): 166 s on 8 vCPUs (AMD EPYC 9755).", "PBEsol single points in our DFT code, with a search for lower electronic states and Berry phases (96 atoms): 115 s on 8 vCPUs (AMD EPYC 9755).", "LDA single points in our DFT code, with a search for lower electronic states and Berry phases (96 atoms): 78 s on 8 vCPUs (AMD EPYC 9755)."]}